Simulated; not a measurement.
{"material": "amorphous SiO₂/largely crystalline HfO₂ with an oxide layer of 50% Tm and 50% Y", "family": "dipole layers between amorphous silica and largely crystalline hafnia", "design": {"dopant": "Y", "codopant": "Tm", "share": 50}, "added_cations_1e14_per_cm2": {"Tm": 3.63, "Y": 3.63}, "method": "Learned potentials made this structure. NEP89 quenched the two films, and PET-MAD relaxed them, and then, with every mass set to 25 u, melted the middle of the stack at 5000 K, held it at 3200 K for 4.5 ps, cooled it to 1400 K in 9 ps and then to 100 K, and relaxed it. r²SCAN in our DFT code at 500 eV (PAW, Γ point, dipole correction) then relaxed it for up to 12 steps, towards 0.12 eV/Å. Atoms tagged 0 stayed where the potentials put them, and those tagged 2 moved as one body. The undoped stacks' and crystalline oxides' values were calculated beforehand in our DFT code, with the same PAW files. A threshold shift is the vacuum step of a blank, which is the same stack with a layer of HfO₂, less this stack's. The learned potential is poor for open 4f shells, so it melted Lu in place of Tm, and only the DFT relaxation tells the two apart. There Tm is trivalent, with its 4f electrons held in the core, so their levels are left out of the gap.", "check_against_measurements": "This method missed its check: for six elements, differences between mean shifts were 0.32 V off, where 0.25 was allowed and predicting no change gives 0.44. That supports a large change's direction, and not its size. The other quantities are unchecked. No measured shift was compared for Tm. Measured with Y alone, in other stacks: −0.14 V for 0.1 nm of its oxide, and −0.22 V for 0.7 nm (Zheng et al., IEEE Transactions on Electron Devices, 2022).", "limits": "There is no silicon channel, gate metal or fixed charge, and the layer was put at the interface by hand. The potentials have no explicit long-range electrostatics. PET-MAD's energies favour large dipoles more than r²SCAN's do, so it probably exaggerates differences between layers. The slab's free faces can set its gap. The melt's height is fixed by an assumed volume for each oxide, which the added thickness mostly repeats.", "note": "This is one small glass. Its step scatters from glass to glass by 0.6 to 1.2 V, depending on the layer, so only the mean of many is a prediction. A state's shares are as our DFT code divides it among the atoms, and another division would give other shares.", "caution": "Some of these results are doubtful; see the notes after them.", "zero_of_the_shifts": "The blank only adds HfO₂ to HfO₂, which should shift nothing, yet its vacuum step lies 0.26 ± 0.05 V from that of the stack with no layer, for an unknown cause. So the zero of these shifts is unsure by about that much, and those from the blank were mostly more negative than the measured ones.", "threshold_shift_of_all_cells_V": {"mean": -0.305, "standard_error": 0.077, "cells": 127, "mean_from_the_stack_with_no_layer": -0.043}, "r2SCAN": {"vacuum_step_hafnia_less_silica_eV": -2.345, "slab_gap_eV": 3.33, "highest_filled_state_shares": {"O": 0.94, "Si": 0.01, "Hf": 0.0, "Y": 0.02, "Tm": 0.02}, "lowest_empty_state_shares": {"O": 0.39, "Si": 0.0, "Hf": 0.61, "Y": 0.0, "Tm": 0.0}, "threshold_shift_V": 0.883, "largest_force_left_eV_per_angstrom": 0.075, "dopants": {"Tm": {"effective_coordination_number": 4.92, "oxygen_bond_angstrom": 2.196, "share_of_its_oxygens_on_Si": 0.41, "share_of_its_oxygens_on_Hf": 0.53}, "Y": {"effective_coordination_number": 4.75, "oxygen_bond_angstrom": 2.22, "share_of_its_oxygens_on_Si": 0.45, "share_of_its_oxygens_on_Hf": 0.6}}, "Si_O_Si_bridges": 41, "oxygens_on_one_Si": 13, "O_O_bonds": 0}, "structure_from_the_learned_potentials": {"cell_angstrom": [10.5, 10.5, 29.0], "elements": "O Si O O O O O O O O O O O Si Si Si O O Si Si O O O O Si Si O Si Si O Si O Si O O O O Si O Si Si O O O Si O O O O O Si O O O O O O O Si O Si O Si O O Si Si Si Si O O O Hf O O Hf Hf O O O O O O O O O O O O Hf O O O Hf O Hf O O O O O O Hf O Hf O O Hf Hf Hf O O Hf O O O Hf Hf O O O O Hf O Hf Hf O Hf O Hf O Hf O O Hf Hf O O O Hf O O O Hf O Y Tm O O Tm O O Y O Y O O Tm Y O Tm O O O", "tags": "01100111000100001100110111110001100100111000001010010110000111100011001111121122222111212221111211212221112211212222112211212122112221122211121211111111111111111111", "positions_angstrom": [[9.02, 7.674, 5.976], [6.722, 4.252, 12.855], [2.742, 6.368, 12.898], [6.569, 7.898, 8.586], [5.704, 0.952, 7.627], [9.649, 9.657, 11.996], [5.364, 3.886, 12.064], [2.643, 1.592, 9.787], [7.184, 9.766, 6.038], [5.627, 4.313, 5.41], [6.888, 3.154, 7.294], [5.649, 5.738, 10.199], [9.786, 10.264, 5.935], [10.114, 6.482, 6.314], [3.222, 9.884, 6.256], [6.782, 3.162, 5.666], [6.314, 7.33, 15.34], [4.991, 0.844, 14.747], [4.653, 4.762, 6.675], [9.652, 3.538, 5.95], [1.121, 6.786, 10.512], [6.484, 5.848, 13.288], [3.261, 10.345, 7.808], [9.104, 1.8, 11.025], [4.956, 4.26, 10.512], [2.039, 7.807, 9.689], [7.836, 8.03, 13.222], [7.455, 6.792, 14.263], [9.175, 4.836, 8.572], [6.327, 1.685, 5.176], [5.993, 0.391, 6.104], [7.644, 10.151, 10.184], [9.044, 7.99, 12.084], [0.166, 2.249, 5.809], [3.303, 5.57, 6.251], [10.461, 3.663, 12.428], [5.41, 5.811, 7.641], [2.508, 6.942, 6.668], [1.698, 8.788, 12.859], [8.375, 0.41, 11.441], [7.842, 8.755, 9.337], [2.224, 7.022, 8.26], [3.272, 8.268, 6.175], [9.987, 6.098, 7.906], [8.67, 9.215, 6.466], [1.891, 0.118, 5.634], [8.475, 7.804, 10.547], [4.352, 3.371, 7.512], [7.402, 0.532, 12.647], [10.084, 5.055, 5.504], [0.534, 0.724, 6.338], [9.812, 4.246, 9.986], [1.067, 7.062, 5.956], [1.286, 0.616, 11.61], [3.389, 4.445, 10.347], [8.748, 9.251, 8.088], [8.274, 3.358, 5.094], [9.363, 3.619, 7.533], [5.638, 2.512, 8.1], [5.645, 2.988, 9.653], [3.016, 7.898, 12.302], [3.354, 7.944, 10.729], [9.306, 3.414, 11.328], [4.597, 10.316, 5.536], [0.81, 0.624, 7.968], [6.348, 6.304, 8.841], [2.7, 1.466, 11.449], [0.726, 10.123, 12.717], [2.168, 0.381, 8.857], [7.698, 5.417, 8.836], [3.052, 6.93, 15.662], [1.692, 9.406, 9.539], [4.505, 6.544, 14.465], [4.509, 4.686, 15.062], [7.066, 8.834, 20.211], [1.893, 0.789, 23.473], [2.016, 10.192, 19.798], [8.922, 3.976, 18.066], [3.642, 7.188, 23.905], [3.642, 9.995, 23.845], [7.141, 9.997, 23.853], [7.144, 1.938, 23.904], [3.643, 4.746, 23.85], [3.678, 0.85, 20.042], [7.262, 6.099, 19.381], [2.0, 8.924, 18.223], [8.883, 4.792, 21.897], [7.097, 0.812, 19.994], [8.892, 7.514, 22.089], [8.892, 0.792, 23.476], [5.391, 10.04, 21.892], [1.604, 1.267, 18.627], [5.372, 3.626, 18.415], [5.39, 10.214, 19.727], [9.161, 1.237, 18.684], [1.893, 6.04, 23.478], [0.122, 3.646, 20.18], [4.348, 8.266, 13.167], [8.882, 10.041, 21.891], [3.452, 2.715, 16.605], [7.141, 4.748, 23.859], [5.392, 4.792, 21.896], [5.394, 0.791, 23.477], [1.839, 3.805, 18.213], [5.414, 5.102, 19.711], [3.637, 8.839, 20.24], [3.643, 1.936, 23.903], [0.144, 3.377, 22.377], [0.096, 2.563, 18.127], [1.863, 5.052, 19.783], [1.89, 4.788, 21.895], [5.072, 6.27, 17.977], [3.645, 8.626, 22.374], [1.894, 2.261, 22.086], [5.393, 7.513, 22.092], [1.89, 10.037, 21.89], [0.303, 7.758, 18.211], [8.89, 4.978, 19.813], [0.141, 9.996, 23.843], [0.144, 7.188, 23.903], [3.962, 0.591, 11.824], [2.034, 6.34, 18.141], [0.143, 8.625, 22.373], [10.464, 6.254, 19.613], [7.143, 3.382, 22.38], [8.714, 10.007, 19.748], [7.144, 7.19, 23.906], [3.644, 3.377, 22.377], [7.205, 3.654, 20.247], [7.062, 2.32, 18.615], [0.145, 1.937, 23.902], [8.892, 6.042, 23.48], [5.395, 2.264, 22.091], [3.655, 6.192, 20.088], [3.633, 7.576, 18.57], [5.394, 6.041, 23.481], [8.893, 2.265, 22.089], [0.142, 4.746, 23.848], [5.219, 8.899, 18.162], [3.618, 2.345, 18.576], [3.532, 3.659, 20.212], [1.893, 7.511, 22.088], [0.048, 7.348, 16.393], [7.142, 8.63, 22.377], [7.209, 2.516, 16.647], [1.055, 2.6, 14.1], [1.714, 4.957, 11.412], [0.151, 9.224, 20.158], [0.484, 0.423, 14.054], [8.576, 3.843, 15.803], [1.347, 4.675, 14.894], [8.564, 5.906, 15.005], [6.88, 7.604, 17.777], [5.358, 1.177, 18.227], [5.419, 10.296, 13.107], [7.935, 4.118, 11.792], [7.056, 3.455, 14.205], [2.781, 4.812, 16.429], [0.837, 6.755, 14.536], [8.881, 8.643, 18.229], [5.357, 2.627, 15.55], [10.349, 2.682, 16.143], [10.105, 7.015, 12.71], [2.456, 2.795, 12.344]]}, "structure_after_r2SCAN": {"cell_angstrom": [10.5, 10.5, 29.0], "elements": "O Si O O O O O O O O O O O Si Si Si O O Si Si O O O O Si Si O Si Si O Si O Si O O O O Si O Si Si O O O Si O O O O O Si O O O O O O O Si O Si O Si O O Si Si Si Si O O O Hf O O Hf Hf O O O O O O O O O O O O Hf O O O Hf O Hf O O O O O O Hf O Hf O O Hf Hf Hf O O Hf O O O Hf Hf O O O O Hf O Hf Hf O Hf O Hf O Hf O O Hf Hf O O O Hf O O O Hf O Y Tm O O Tm O O Y O Y O O Tm Y O Tm O O O", "tags": "01100111000100001100110111110001100100111000001010010110000111100011001111121122222111212221111211212221112211212222112211212122112221122211121211111111111111111111", "positions_angstrom": [[9.02, 7.674, 5.976], [6.465, 4.33, 12.694], [2.642, 6.449, 12.853], [6.569, 7.898, 8.586], [5.704, 0.952, 7.627], [9.539, 9.711, 11.972], [5.111, 3.933, 11.946], [2.612, 1.633, 9.75], [7.184, 9.766, 6.038], [5.627, 4.313, 5.41], [6.888, 3.154, 7.294], [5.579, 5.746, 10.161], [9.786, 10.264, 5.935], [10.114, 6.482, 6.314], [3.222, 9.884, 6.256], [6.782, 3.162, 5.666], [6.105, 7.432, 15.17], [4.702, 0.821, 14.632], [4.653, 4.762, 6.675], [9.652, 3.538, 5.95], [1.095, 6.836, 10.513], [6.222, 5.929, 13.135], [3.261, 10.345, 7.808], [8.963, 1.856, 10.971], [4.794, 4.299, 10.384], [2.02, 7.823, 9.658], [7.686, 8.076, 13.101], [7.226, 6.845, 14.098], [9.175, 4.836, 8.572], [6.327, 1.685, 5.176], [5.993, 0.391, 6.104], [7.556, 10.166, 10.166], [8.938, 8.047, 12.017], [0.166, 2.249, 5.809], [3.303, 5.57, 6.251], [10.303, 3.656, 12.478], [5.41, 5.811, 7.641], [2.508, 6.942, 6.668], [1.57, 8.835, 12.75], [8.269, 0.462, 11.411], [7.802, 8.785, 9.306], [2.224, 7.022, 8.26], [3.272, 8.268, 6.175], [9.987, 6.098, 7.906], [8.67, 9.215, 6.466], [1.891, 0.118, 5.634], [8.437, 7.827, 10.485], [4.352, 3.371, 7.512], [7.315, 0.599, 12.633], [10.084, 5.055, 5.504], [0.534, 0.724, 6.338], [9.775, 4.275, 10.021], [1.067, 7.062, 5.956], [1.149, 0.67, 11.495], [3.231, 4.506, 10.202], [8.748, 9.251, 8.088], [8.274, 3.358, 5.094], [9.363, 3.619, 7.533], [5.638, 2.512, 8.1], [5.58, 3.009, 9.641], [2.906, 7.968, 12.211], [3.346, 7.963, 10.669], [9.182, 3.451, 11.35], [4.597, 10.316, 5.536], [0.81, 0.624, 7.968], [6.348, 6.304, 8.841], [2.577, 1.51, 11.404], [0.626, 10.196, 12.634], [2.168, 0.381, 8.857], [7.698, 5.417, 8.836], [2.862, 7.149, 15.646], [1.678, 9.418, 9.532], [4.278, 6.649, 14.367], [4.191, 4.791, 14.903], [6.447, 8.908, 19.783], [1.269, 0.888, 23.059], [1.423, 10.248, 19.399], [8.403, 4.088, 17.69], [3.018, 7.287, 23.491], [3.018, 10.094, 23.432], [6.517, 10.096, 23.439], [6.52, 2.037, 23.49], [3.018, 4.844, 23.437], [3.077, 0.93, 19.642], [6.648, 6.175, 19.037], [1.403, 9.047, 17.791], [8.258, 4.891, 21.483], [6.476, 0.87, 19.603], [8.267, 7.612, 21.676], [8.267, 0.89, 23.062], [4.767, 10.139, 21.478], [1.027, 1.346, 18.272], [4.718, 3.721, 17.871], [4.769, 10.284, 19.308], [8.594, 1.355, 18.413], [1.268, 6.139, 23.064], [-0.476, 3.75, 19.806], [4.208, 8.355, 13.108], [8.257, 10.14, 21.478], [2.764, 2.703, 16.107], [6.516, 4.846, 23.445], [4.767, 4.89, 21.482], [4.769, 0.889, 23.063], [1.334, 3.886, 17.892], [4.774, 5.147, 19.275], [3.024, 8.91, 19.802], [3.018, 2.035, 23.489], [-0.481, 3.475, 21.964], [-0.456, 2.661, 17.864], [1.239, 5.199, 19.388], [1.266, 4.886, 21.481], [4.51, 6.334, 17.588], [3.02, 8.724, 21.961], [1.269, 2.36, 21.672], [4.768, 7.612, 21.678], [1.266, 10.135, 21.476], [-0.284, 7.901, 17.788], [8.278, 5.093, 19.411], [-0.484, 10.094, 23.429], [-0.481, 7.287, 23.489], [3.804, 0.593, 11.798], [1.369, 6.447, 17.718], [-0.481, 8.724, 21.96], [9.844, 6.353, 19.205], [6.518, 3.48, 21.966], [8.119, 10.102, 19.357], [6.52, 7.288, 23.492], [3.019, 3.476, 21.963], [6.556, 3.744, 19.829], [6.473, 2.379, 18.257], [-0.48, 2.035, 23.488], [8.267, 6.141, 23.067], [4.771, 2.362, 21.678], [3.026, 6.275, 19.6], [3.037, 7.68, 18.017], [4.769, 6.14, 23.067], [8.268, 2.364, 21.675], [-0.483, 4.845, 23.435], [4.618, 9.002, 17.733], [2.983, 2.386, 18.18], [2.999, 3.729, 19.816], [1.268, 7.609, 21.674], [-0.465, 7.708, 15.944], [6.518, 8.729, 21.964], [6.815, 2.471, 16.355], [1.077, 2.619, 14.236], [1.567, 4.936, 11.373], [-0.446, 9.301, 19.756], [0.461, 0.482, 13.987], [8.211, 3.815, 15.46], [1.107, 4.852, 14.763], [8.256, 5.881, 14.828], [6.335, 7.729, 17.497], [4.75, 1.28, 17.827], [5.319, 10.331, 13.022], [7.779, 4.164, 11.756], [6.632, 3.475, 14.028], [2.506, 4.928, 16.269], [0.692, 6.929, 14.375], [8.297, 8.764, 17.846], [4.918, 2.665, 15.344], [9.978, 2.708, 15.896], [9.97, 7.035, 12.615], [2.333, 2.838, 12.299]]}, "notes_on_the_results": {"known_limit": "Where our DFT code holds a lanthanide's 4f shell in the core, it uses pslibrary's PAW files with an added f projector. That projector was set by agreement with VASP, so a repeat in VASP isn't wholly independent. "}, "run_times": ["melt and quench of 2 cells with the learned potential PET-MAD, 64 runs (164 atoms): 2,358 to 5,002 s each on 4 vCPUs (AMD EPYC, Intel Xeon).", "r²SCAN relaxation in our DFT code, 128 runs (164 atoms): 153 to 1,364 s each on 16 vCPUs (AMD EPYC, Intel Xeon).", "HSE06 single point in our DFT code, 4 runs (164 atoms): 832 to 1,126 s each on 16 vCPUs (AMD EPYC, Intel Xeon)."]}